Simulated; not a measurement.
{"material": "A free film of monoclinic (P2₁/c) Hf0.5Zr0.5O2 with (-111) faces, 5 layers of cations thick, at its crystal's own lattice, with 3 × (HCl taken up) on each face of the cell", "series": ["A free film of monoclinic (P2₁/c) Hf0.5Zr0.5O2 with (-111) faces, 5 layers of cations thick, at its crystal's own lattice, with both faces ended alike. What changes is the ending.", "A free film of a compound in the phase monoclinic (P2₁/c) with (-111) faces, 5 layers of cations thick, at its crystal's own lattice, with 3 × (HCl taken up) on each face of the cell. What changes is the compound.", "A free film of monoclinic (P2₁/c) Hf0.5Zr0.5O2 with (-111) faces, 5 layers of cations thick, at its crystal's own lattice, with n × (HCl taken up) on each face of the cell. What changes is the number n.", "A free film of Hf0.5Zr0.5O2 with faces that come from the fluorite cube's {111}, 5 layers of cations thick, at its crystal's own lattice, with 3 × (HCl taken up) on each face of the cell. What changes is the phase and its face."], "method": "Plane-wave PAW DFT in VASP 6.6.1, with static nuclei and a 600 eV cutoff, on a neutral periodic film of Zr10Hf10O40H6Cl6 with 14 Å of vacuum and a dipole correction. It was cut from the crystal's r²SCAN+rVV10 structure (indexed on a cell of 5.107, 5.209 and 5.268 Å at 90.0°, 99.2° and 90.0°), with a face of 6.726 × 7.295 Å at 63.6°. Hf and Zr fill alternate planes, which cross the film. Energies are on a 1×2 k-mesh that is shifted off Γ. Levels are on a 2×2 one with Γ, which can miss a band's edge, and so are HSE06's energies, as differences from r²SCAN+rVV10's. One-shot HSE06 is HSE06's energy and levels on r²SCAN+rVV10's orbitals, without self-consistency. There is no vibrational energy, substrate or electrode. The learned potential PET-MAD, with an electrostatic term of ours, relaxed 1421 arrangements of a face on 1 cut of the crystal, with the inside held, and then 48 whole films. With its steps, r²SCAN+rVV10 relaxed 6 structures, and this is the lowest that keeps the phase. The others ended +0.05, +0.07, +0.38, +0.38 and +0.53 eV from it. No larger cell was searched, and no other phase unless the film fell into it. Every atom was free, with no symmetry. The other functionals' values are single points on that structure and on its crystal's. By our own marks, a film keeps its phase if at most a twentieth of its middle layers' bonds break, as few are new, and as vectors they lie within 0.42 Å of the crystal's on average. A bond that moves by over 1.2 Å counts as broken.", "known_errors": ["We have no measured energy for this sort of ending.", "The crystals' ionisation energies in HSE06, one-shot or self-consistent, against 9 from photoemission on oxides and GaN: 7% off on average (our mark is 10%), and 3 are too large in size; the changes between them are 71% off (mark 50%), and 24 of 27 go the right way. This missed our marks.", "A search with twice the effort, from another seed, found a lower form, by over 0.02 J/m², in 3 of 34 films with an ending or moved ions that keep their phase. The largest gain was 0.09 J/m², or 8% of their mean surface energy.", "The records give the forms so found, but a film with no such start may have missed as much.", "With hydrogen on the faces, the levels depend on which of several nearly tied arrangements is lowest. In 33 of our first 94 watered films with several forms, those within 0.1 eV of each other differed by over 0.5 eV in the vacuum's step, and by up to 1.9 eV, or 30% of an ionisation energy.", "In PBEsol, Quantum ESPRESSO's energies for each area differ from VASP's by 1.1% on average, in 82 of our bare films.", "On average over the 306 of our bare Hf0.5Zr0.5O2 films that had both, one-shot HSE06 differs from self-consistent HSE06 by 0.2% in the energy for each area, +0.05 eV (+0.6%) in the ionisation energy and +0.13 eV (+2.4%) in the gap."], "thickness_at_the_crystal's_density_nm": 1.57, "r²SCAN+rVV10_phase": "Of the 50 bonds that its middle has as cut, it has broken 0, and it has made 0 new. As vectors they lie 0.05 Å from the crystal's. The coordination there is 6.7. So it keeps its phase.", "energies": {"about": "The film's energy over that of its crystal and the gases, for the area of its two faces, so it's their mean. The cell takes up 6 HCl, as free molecules at 0 K.", "surface_energy_J_per_m2": {"r²SCAN+rVV10": -0.228, "r²SCAN": -0.241, "PBEsol": -0.314, "LDA": -0.534, "one-shot HSE06": -0.214}, "the_compound's_usual_phase": "monoclinic (P2₁/c)", "the_film's_energy_over_that_phase's_crystal_and_the_gases_meV_per_cation": {"r²SCAN+rVV10": -62.7, "r²SCAN": -66.1, "PBEsol": -86.2, "LDA": -146.7, "one-shot HSE06": -58.8}, "coverage": "6.82 × (HCl taken up) per nm²", "energy_of_the_change_from_the_bare_film_eV": {"for": "each (HCl taken up)", "r²SCAN+rVV10": -1.516, "r²SCAN": -1.315, "PBEsol": -1.318, "LDA": -1.716, "one-shot HSE06": -1.186, "methods_agree_on_the_sign": "yes"}}, "r²SCAN+rVV10_stress": {"about": "The film's stress beyond its crystal's, as the mean of its two faces. It's positive where a face would shrink, and x is along the cell's first axis.", "surface_stress_N_per_m": {"xx": -2.78, "yy": -2.93, "xy": 0.42}}, "levels_eV": {"the_top's_vacuum_over_the_bottom's": {"r²SCAN+rVV10": 0.0, "r²SCAN": 0.0, "PBEsol": 0.0, "LDA": -0.01}, "about_the_edges": "Against the vacuum beside each face. The film's own edges are its last filled and first empty levels, wherever in the film they lie. The crystal's edges are those of the bulk, placed by the mean potential at the middle layers' cations, so they leave out surface states and confinement.", "the_film's_own_edges": {"r²SCAN+rVV10": {"top": {"ionisation_energy": 8.09, "electron_affinity": 4.45}, "bottom": {"ionisation_energy": 8.1, "electron_affinity": 4.45}, "gap": 3.65}, "one-shot HSE06": {"top": {"ionisation_energy": 8.76, "electron_affinity": 4.0}, "bottom": {"ionisation_energy": 8.76, "electron_affinity": 4.01}, "gap": 4.76}}, "the_crystal's_edges": {"r²SCAN+rVV10": {"top": {"ionisation_energy": 8.74, "electron_affinity": 4.47}, "bottom": {"ionisation_energy": 8.74, "electron_affinity": 4.47}, "gap": 4.27}, "one-shot HSE06": {"top": {"ionisation_energy": 9.47, "electron_affinity": 4.02}, "bottom": {"ionisation_energy": 9.47, "electron_affinity": 4.03}, "gap": 5.44}}, "change_in_the_crystal's_ionisation_energy_from_the_bare_film_as_the_faces'_mean": {"r²SCAN+rVV10": 1.53, "one-shot HSE06": 1.53, "methods_agree_on_the_sign": "yes"}}, "r²SCAN+rVV10_structure": {"about": "Coordinations are Hoppe's effective ones, with their weighted bond lengths. An anion's charge is Bader's, with its hydrogens'. A face's anions are those down to 1.2 Å under its outer layer of cations.", "space_group_within_0.05_A": "P1", "its_cut_leaves_two_like_faces": true, "the_crystal": {"coordination": 6.7, "bond_A": 2.134, "bader_charge_e": 2.67, "anions": ["4 O on 3 cations at 2.09 Å, -1.31 e", "4 O on 4 cations at 2.20 Å, -1.36 e"]}, "layers_of_cations_from_the_top": {"coordination": [6.7, 6.7, 6.7, 6.7, 6.6], "bond_A": [2.175, 2.131, 2.133, 2.131, 2.175], "bader_charge_e": [2.64, 2.66, 2.67, 2.66, 2.64]}, "spacings_between_them_A": [3.154, 3.158, 3.158, 3.154], "their_changes_from_the_crystal's_percent": [0.2, 0.4, 0.4, 0.2], "each_face's_anions_and_any_foreign_ones_inside": {"top": ["2 Cl on 1 cation at 2.55 Å, -0.67 e", "1 Cl on 2 cations at 2.56 Å, -0.65 e", "4 O on 3 cations at 2.07 Å, -1.29 e", "2 O on 4 cations at 2.20 Å, -1.34 e", "1 OH on 3 cations at 2.24 Å, -0.71 e", "1 OH2 on 1 cation at 2.16 Å, -0.00 e"], "bottom": ["2 Cl on 1 cation at 2.55 Å, -0.67 e", "1 Cl on 2 cations at 2.56 Å, -0.65 e", "4 O on 3 cations at 2.07 Å, -1.29 e", "2 O on 4 cations at 2.20 Å, -1.35 e", "1 OH on 3 cations at 2.24 Å, -0.71 e", "1 OH2 on 1 cation at 2.19 Å, -0.01 e"]}, "cell_A": [[6.726, 0.0, 0.0], [3.239, 6.537, 0.0], [0.0, 0.0, 32.3]], "fractional_positions": {"Cl": "0.4272 0.1470 0.7833; 0.0509 0.6846 0.7779; 0.8075 0.2462 0.7512; 0.9072 0.6405 0.2500; 0.6691 0.2076 0.2237; 0.2872 0.7426 0.2167", "H": "0.4329 0.8778 0.7740; 0.3284 0.7191 0.7700; 0.7352 0.8646 0.7472; 0.9797 0.0259 0.2540; 0.3953 0.1664 0.2301; 0.2870 0.0106 0.2257", "O": "0.4451 0.7541 0.7589; 0.7023 0.8755 0.7173; 0.1571 0.3471 0.7128; 0.3992 0.5148 0.6996; 0.1264 0.8906 0.6921; 0.7945 0.5474 0.6739; 0.3729 0.0505 0.6685; 0.7197 0.1766 0.6601; 0.0898 0.6056 0.6355; 0.4557 0.7162 0.6249; 0.0135 0.2409 0.6188; 0.6976 0.8865 0.6025; 0.4215 0.2637 0.5932; 0.0977 0.9144 0.5776; 0.6633 0.4326 0.5720; 0.0212 0.5494 0.5594; 0.3973 0.9639 0.5384; 0.7575 0.0864 0.5279; 0.3148 0.6113 0.5210; 0.0008 0.2554 0.5056; 0.7240 0.6320 0.4944; 0.4014 0.2813 0.4798; 0.9652 0.8038 0.4737; 0.3219 0.9213 0.4622; 0.6980 0.3356 0.4413; 0.0598 0.4576 0.4295; 0.6187 0.9784 0.4232; 0.3037 0.6238 0.4070; 0.0271 0.0011 0.3976; 0.7028 0.6517 0.3820; 0.2669 0.1739 0.3766; 0.6293 0.2808 0.3651; 0.9998 0.7083 0.3404; 0.3506 0.8391 0.3328; 0.9231 0.3445 0.3269; 0.5984 0.9969 0.3086; 0.3254 0.3714 0.3008; 0.5636 0.5424 0.2884; 0.0125 0.0163 0.2839; 0.2771 0.1329 0.2409", "Hf": "0.4955 0.2122 0.7089; 0.4771 0.7492 0.6923; 0.8163 0.5787 0.6085; 0.7721 0.1284 0.5969; 0.1165 0.9468 0.5113; 0.0766 0.4972 0.4975; 0.4216 0.3147 0.4137; 0.3777 0.8677 0.4006; 0.7123 0.6930 0.3177; 0.6772 0.2424 0.3025", "Zr": "0.0428 0.6471 0.6988; 0.0072 0.1965 0.6835; 0.3430 0.0229 0.6001; 0.2982 0.5754 0.5874; 0.6438 0.3933 0.5034; 0.6036 0.9430 0.4896; 0.9489 0.7617 0.4038; 0.9042 0.3111 0.3925; 0.2439 0.1400 0.3083; 0.2252 0.6758 0.2915"}}, "run_times": ["a crystal's r²SCAN+rVV10 relaxation in VASP, with steps from PET-MAD (12 atoms): 255 s on 16 vCPUs (AMD EPYC).", "a search of the faces with the learned potential PET-MAD, 5 runs (60 to 72 atoms): 226 to 975 s each on 16 vCPUs (AMD EPYC, Intel Xeon).", "a film's r²SCAN+rVV10 relaxation in VASP, with steps from PET-MAD, 7 runs (60 to 72 atoms): 604 to 1,683 s each on 16 vCPUs (AMD EPYC, Intel Xeon).", "relaxations with the learned potential PET-MAD, 2 runs (60 to 72 atoms): 37 to 49 s each on 8 vCPUs (AMD EPYC, Intel Xeon).", "a film's single points in VASP, in r²SCAN+rVV10, r²SCAN, PBEsol and the LDA, with Bader's charges by critic2, 2 runs (60 to 72 atoms): 1,228 to 1,537 s each on 16 vCPUs (AMD EPYC, Intel Xeon).", "a film's one-shot HSE06 single point in VASP, after one in r²SCAN+rVV10 (72 atoms): 1,303 s on 32 vCPUs (AMD EPYC).", "a crystal's single points in VASP, in r²SCAN+rVV10, r²SCAN, PBEsol and the LDA, with Bader's charges by critic2 (12 atoms): 233 s on 8 vCPUs (AMD EPYC).", "a crystal's one-shot HSE06 single point in VASP, after one in r²SCAN+rVV10, 2 runs (12 atoms): 210 to 269 s each on 8 vCPUs (AMD EPYC).", "a crystal's single points in VASP, in r²SCAN+rVV10, r²SCAN, PBEsol and the LDA, with Bader's charges by critic2 (12 atoms): 322 s on 16 vCPUs (AMD EPYC).", "a film's one-shot HSE06 single point in VASP, after one in r²SCAN+rVV10 (60 atoms): 1,235 s on 16 vCPUs (Intel Xeon).", "a molecule's r²SCAN+rVV10 relaxation in VASP, and its single points in the other functionals (2 atoms): 239 s on 16 vCPUs (AMD EPYC)."]}